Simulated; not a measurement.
{"formula": "Pt8Ge2B", "space_group": "C2/m", "property": "orbital make-up of the electronic states", "method": {"name": "r²SCAN, with Löwdin's projections of the states", "program": "our DFT code", "known_error": "In our tests on 61 crystals, our DFT code and VASP agreed within 0.05 eV on a centre and 1 point on a share nine times in ten, but another choice of orbitals often changes a share by 10 to 60% of itself, and typically moves a centre by 0.1 eV, or by 0.3 for an early metal's d and 0.7 for a metal's p."}, "notes": ["Our DFT code projects the states on free atoms' orbitals, made orthogonal by Löwdin's method, and our own script averages over energy, so counts and shares are approximate.", "A shell's centre is the mean energy of the middle 80% of its filled states, over all its element's atoms, and its marks are the means around their 10% and 90% points. Its count includes its share of the bonds, so a formally empty shell has one too.", "Energies are from the Fermi level, and states are counted down to −12 eV, or −17 for Ge 4s, Ge 4p and B 2p. A shell may have gaps between its marks, so its centre is a mean and needn't be a level. Weight in a distant band can pull a mark far out, and the centre too.", "Densities of states are of both spins, and are converged to about 5%, except beside narrow peaks and in dips. Those at the Fermi level are averaged over about 0.1 eV, so beside a steep edge they take in its tail.", "The rest of the states lies in shells that aren't named, such as most elements' outer s, or in no orbital, as between the atoms. Most metals' empty p shells aren't projected on, so their neighbours' counts and shares take in part of that weight.", "These states are calculated without spin–orbit coupling, which would split Pt 5d."], "values": {"filled_shells": {"Pt 5d": {"electrons_per_atom": 9.0, "centre_eV": -3.51, "lower_mark_eV": -6.2, "upper_mark_eV": -1.3}, "Ge 4s": {"electrons_per_atom": 1.4, "centre_eV": -10.02, "lower_mark_eV": -11.8, "upper_mark_eV": -2.6}, "Ge 4p": {"electrons_per_atom": 2.7, "centre_eV": -5.28, "lower_mark_eV": -7.6, "upper_mark_eV": -1.5}, "B 2p": {"electrons_per_atom": 2.5, "centre_eV": -5.42, "lower_mark_eV": -7.3, "upper_mark_eV": -1.8}}, "states_at_the_fermi_level_per_eV_per_atom": 0.35, "mean_states_per_eV_per_atom_in_ranges_from_the_fermi_level": {"−1.5 to 0 eV": 0.64, "−0.3 to 0 eV": 0.41, "0 to 0.3 eV": 0.37, "0 to 1.5 eV": 0.3}, "shares_at_the_fermi_level_percent": {"Pt 5d": 74, "Ge 4p": 9, "Ge 4s": 2, "B 2p": 2, "the rest": 13}, "states_at_the_fermi_level_per_eV_per_atom_of_its_element": {"Pt 5d": 0.36, "Ge 4s": 0.042, "Ge 4p": 0.16, "B 2p": 0.084}}, "structure": {"cell": {"a": 17.225, "b": 3.691, "c": 5.443, "beta": 105.13}, "sites": [["Pt", "4i", 0.1069, 0, 0.8815], ["Pt", "4i", 0.1368, 0, 0.3859], ["Pt", "4i", 0.2769, 0, 0.8261], ["Pt", "4i", 0.4864, 0, 0.7405], ["Ge", "4i", 0.3283, 0, 0.3137], ["B", "2a", 0, 0, 0]], "relaxed_in": "r²SCAN", "starting_structure": "a calculated one from the Alexandria database"}, "ground_state": {"method": "r²SCAN", "program": "our DFT code", "energy_above_hull_meV_per_atom": 92, "magnetic_order": "none"}, "notes_on_the_results": {"notes": ["Within 1.5 eV of the Fermi level the density of states, per eV and atom and averaged over about 0.1 eV, is highest (1.45) at the lower end of that range. Within 1.5 eV of the Fermi level it is lowest (0.19) at +0.90 eV."]}, "run_times": {"this_property": ["Our DFT code, r²SCAN single point with density of states (11 atoms, 700 k-points, 4,212-point k-mesh for the density of states): 2.5 min on 16 vCPUs (Intel Xeon)."]}}